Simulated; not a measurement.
{"formula": "CsKSeS", "space_group": "P3m1", "property": "orbital make-up of the electronic states", "method": {"name": "r²SCAN+rVV10, with Löwdin's projections of the states", "program": "our DFT code", "known_error": "In our tests on 61 crystals, our DFT code and VASP agreed within 0.05 eV on a centre and 1 point on a share nine times in ten, but another choice of orbitals often changes a share by 10 to 60% of itself, and typically moves a centre by 0.1 eV, or by 0.3 for an early metal's d and 0.7 for a metal's p."}, "notes": ["Our DFT code projects the states on free atoms' orbitals, made orthogonal by Löwdin's method, and our own script averages over energy, so counts and shares are approximate.", "A shell's centre is the mean energy of the middle 80% of its filled states, over all its element's atoms, and its marks are the means around their 10% and 90% points. Its count includes its share of the bonds, so a formally empty shell has one too.", "Energies are from the valence-band top, and states are counted down to −17 eV. A shell may have gaps between its marks, so its centre is a mean and needn't be a level. Weight in a distant band can pull a mark far out, and the centre too.", "The shares of the highest filled and the lowest empty state are means over any states that are degenerate with them. Those within 0.3 eV can differ, since a flatter band nearby can outweigh that state.", "The empty d shell of Cs isn't projected on, so the other atoms' shares take in part of that weight.", "These states are calculated without spin–orbit coupling, which would split Cs 5p and Se 4p.", "The remaining notes are on the crystal's structure and ground state.", "The gap in r²SCAN+rVV10 is typically 20 to 30% too narrow, by our tests."], "caution": "Some of these results are doubtful; see the notes after them.", "values": {"filled_shells": {"Cs 5p": {"electrons_per_atom": 6.0, "centre_eV": -8.28, "lower_mark_eV": -8.4, "upper_mark_eV": -8.2}, "K 3p": {"electrons_per_atom": 6.0, "centre_eV": -13.42, "lower_mark_eV": -13.8, "upper_mark_eV": -13.0}, "Se 4p": {"electrons_per_atom": 4.8, "centre_eV": -1.62, "lower_mark_eV": -4.4, "upper_mark_eV": -0.1}, "S 3p": {"electrons_per_atom": 4.9, "centre_eV": -1.83, "lower_mark_eV": -4.2, "upper_mark_eV": -0.1}}, "shares_within_0.3_eV_of_the_valence_band_top_percent": {"Se 4p": 51, "S 3p": 43, "the rest": 5}, "shares_within_0.3_eV_of_the_conduction_band_bottom_percent": {"Se 4p": 30, "S 3p": 26, "the rest": 44}, "shares_of_the_highest_filled_state_percent": {"Se 4p": 55, "S 3p": 43, "the rest": 3}, "shares_of_the_lowest_empty_state_percent": {"Se 4p": 27, "S 3p": 23, "the rest": 50}}, "structure": {"cell": {"a": 5.229, "c": 6.238}, "sites": [["Cs", "1a", 0, 0, 0], ["K", "1b", "1/3", "2/3", 0.4724], ["Se", "1c", "2/3", "1/3", 0.6684], ["S", "1c", "2/3", "1/3", 0.3032]], "relaxed_in": "r²SCAN+rVV10", "starting_structure": "a calculated one from the Alexandria database"}, "ground_state": {"method": "r²SCAN+rVV10", "program": "our DFT code", "energy_above_hull_meV_per_atom": 30, "magnetic_order": "none"}, "notes_on_the_results": {"notes": ["The highest energy at which Cs 5p holds most of the states is −8.01 eV, and the next band begins 4.05 eV above that. The highest energy at which K 3p holds most of the states is −12.81 eV, and the next band begins 2.15 eV above that.", "The rest of the states lies in shells that aren't named, such as most elements' outer s, or in no orbital, as between the atoms. At the conduction-band bottom it is so large that the named shells are a poor description. Most metals' empty p shells aren't projected on, so their neighbours' counts and shares take in part of that weight."]}, "run_times": {"this_property": ["Our DFT code, r²SCAN+rVV10 single point with density of states (4 atoms, 144 k-points, 1,296-point k-mesh for the density of states): 43 s on 4 vCPUs (Intel Xeon)."]}}